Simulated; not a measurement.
{"formula": "Sr2Al(CO3)F5", "space_group": "P2_1/c", "property": "band gap", "method": {"name": "HSE06, without phonons or spin–orbit coupling, but for the values that name the coupling", "program": "dft"}, "values": {"band_gap_eV": 7.57, "gap_type": "direct", "valence_top_at": "Γ", "conduction_bottom_at": "Γ", "least_direct_gap_eV": 7.57, "band_gap_with_spin_orbit_eV": 7.57}, "structure": {"cell": {"a": 5.466, "b": 8.672, "c": 13.449, "beta": 105.09}, "sites": [["Sr", "4e", 0.1936, 0.1099, 0.4023], ["Sr", "4e", 0.1949, 0.6394, 0.4112], ["Al", "4e", 0.3016, 0.6286, 0.6685], ["C", "4e", 0.3254, 0.1254, 0.6403], ["O", "4e", 0.0905, 0.1214, 0.589], ["O", "4e", 0.3808, 0.1298, 0.7391], ["O", "4e", 0.4971, 0.1247, 0.5906], ["F", "4e", 0.0115, 0.1285, 0.9304], ["F", "4e", 0.1706, 0.7251, 0.2336], ["F", "4e", 0.1762, 0.0277, 0.2266], ["F", "4e", 0.3884, 0.722, 0.0893], ["F", "4e", 0.4086, 0.0073, 0.0869]], "relaxed_in": "r²SCAN", "starting_structure": "a measured one from the Crystallography Open Database"}, "ground_state": {"method": "r²SCAN", "program": "dft", "energy_above_hull_meV_per_atom": 0, "band_gap_eV": 6.36, "magnetic_order": "none"}, "notes_on_the_results": {"notes": ["Spin–orbit coupling doesn't change the gap in r²SCAN on this structure, and so is taken not to change HSE06's."], "on_the_method": {"known_error": "In our tests on 19 crystals other than halides to which it gave over 6 eV, HSE06 missed the measured gap, mostly an edge of absorption, by 0.65 eV on average, and was usually too narrow."}}, "run_times": {"this_property": ["HSE06 single point with band energies (48 atoms, 18 k-points, bands at 7 k-points): 78 s on 32 vCPUs (AMD EPYC).", "r²SCAN+SOC single point with band energies (48 atoms, 20 k-points, with a search for the band edges over many further k-points): 53 s on 16 vCPUs (AMD EPYC).", "Together these used 56 vCPU-minutes.", "Of these, the runs added for a study of the band edges with spin–orbit coupling (methods run: r²SCAN+SOC) used 14 vCPU-minutes.", "A calculation may also rest on runs that weren't added for it."]}}